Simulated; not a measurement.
{"property": "hyperfine couplings of a paramagnetic defect, as ESR and ENDOR would see them", "host": "rock-salt MgO", "formula": "MgO", "defect": "Ga on a site of Mg next to Na on a site of Mg", "symbol": "Ga_Mg–Na_Mg", "charge": -1, "spin_S": "1/2", "method": "Every coupling is calculated by DFT, and not measured, in the plane-wave PAW program VASP 6.6.1 (a patched build), with the tensors as in Szász, Hornos, Marsman and Gali (Phys. Rev. B 88, 075202). Each is under its method's name: the screened hybrid HSE06; DD-PBE0, an unscreened hybrid with a share of 1/ε∞ = 0.333 of exact exchange (with ε∞ from r²SCAN in our DFT code); the meta-GGA r²SCAN; or the GGA PBEsol. With less exact exchange a trapped carrier tends to spread further. The cell has 160 sites, on r²SCAN's lattice from our DFT code, with the Γ point alone, a cutoff of 405 eV and the PAW files Ga_d_GW, Mg_pv, Na_pv and O. The starting structure and the spin came from an earlier search over sites, shapes and spins, in r²SCAN and HSE06 in our DFT code. HSE06 relaxed it at that spin, aiming at forces under 0.05 eV/Å. Each method was then made self-consistent at that one structure and spin, from HSE06's orbitals. The contact term includes VASP's perturbative term for the core's polarisation at O, which VASP finds with a GGA's potential in every method. It leaves out the frozen core's polarisation at Ga, Mg and Na. The calculation is scalar-relativistic, with no spin–orbit coupling, and so has no g shift and no orbital term. It has no vibrations either. Nuclear spins, moments and abundances are from EasySpin's table, after Stone (IAEA INDC(NDS)-0658 and 0650).", "lab_check": "For nuclei other than transition-metal guests' own, the method passed its check against 73 measured couplings of 45 centres: HSE06's median error in a coupling's size was 7%, with 65 within 30%. DD-PBE0's was 7%, r²SCAN's 10% and PBEsol's 19%. HSE06's median error in 16 measured quadrupole couplings' sizes was 8%, and 58 of 71 centres had the point group of their source's model. Signs weren't checked, and many of the measured values were read from abstracts or from others' tables. Another 8 measured centres have no finished calculation.", "known_error": "In tests in HSE06 on a few centres, the largest coupling of the atom with the most spin changed by up to 7% in a cell twice as large (5 centres, in SiC, AlN, Si₃N₄ and HfO₂), by up to 3% with a higher cutoff and finer grids (9 centres), and by under 1% when relaxed further (10). In the first two of those tests, weaker couplings changed by up to 11% and 6%. All of those were at the Γ point. For five more centres in smaller cells of InGaZnO₄, In₂O₃ and ZnO, three of them at a mean-value point, the higher cutoff and finer grids changed none by over 4%. In narrower gaps the spin reaches further, and the errors are larger: for Se⁺ in Si, in PBEsol, 512 sites on a mesh changed the nearest Si's coupling by about 20%, and a weaker one by over a factor of two. Each PAW file was tested on a few small radicals or free ions, against all-electron X2C in PySCF in the same functional, with the coupling's operator by our own code. Each isotope below has VASP's error in a for the worst test with s-like spin, and for the worst with pure p or d spin, whose a comes from polarisation alone, where there was such a test. Those errors are percentages of the all-electron HSE06 value, and a positive one lies on the side away from zero. With p or d spin, much of r²SCAN's and PBEsol's difference from HSE06 in a is this error in the core's treatment, so b and the atoms' spins compare the functionals more fairly. The field gradients weren't tested in that way. Quadrupole couplings of B, Zn, Ga, Ge and In may be somewhat off. Searching 61 defects again, with three times the random moves, found a lower state at 7 of their 183 stable charges (4%).", "definitions": "Couplings are for H = S·A·I, with the state's whole spin S, and include the sign of the isotope's magnetic moment. The isotropic part a is the contact term. The axial part b is half of the dipolar principal value of largest size, so an axial tensor has a + 2b along its axis and a − b across it. At g = 2, 28.0 MHz splits a line by 1 mT. Vzz is the electric field gradient's principal value of largest size, and η is |Vxx − Vyy|/|Vzz|. In the methods other than HSE06, b and Vzz are from the principal values whose axes lie nearest to HSE06's. An atom's spin is the net spin, in electrons, of all the space that is nearer to it than to any other atom, so a vacancy's is shared among its neighbours. The parts by angular momentum are those within its PAW sphere, which misses much of a diffuse orbital and can take in some of a neighbour's. Places are in Å from the defect's middle. They and the axes are in the Cartesian frame of the primitive cell below. A small v is a vacancy.", "notes": ["In the search this charge was never the lowest, at any Fermi level in the gap, so it would be seen only out of equilibrium, as after light or irradiation."], "structure_in_HSE06": {"in_words": "One Ga lies on a 6-fold site of Mg, with 6 O at 2.08 to 2.29 Å. One Na lies on a 6-fold site of Mg, with 6 O at 2.21 to 2.23 Å. Those two atoms are 2.89 Å apart.", "atoms_as_element_x_y_z_spin": ["Ga 0.00 1.02 1.02 0.39", "Na 0.00 -1.02 -1.02 0.00", "O 0.00 1.21 -1.05 0.07", "O 0.00 -1.05 1.21 0.07", "O -2.18 1.08 1.08 0.07", "O 2.18 1.08 1.08 0.07", "O 0.00 -1.01 -3.23 0.00", "O 0.00 -3.23 -1.01 0.00", "O 2.22 -1.01 -1.01 0.00", "O -2.22 -1.01 -1.01 0.00", "O 0.00 1.09 3.31 0.08", "O 0.00 3.31 1.09 0.08", "Mg 0.00 -3.10 -3.10 0.00", "Mg -2.08 -1.01 -3.10 0.00", "Mg -2.11 1.08 -1.02 0.00", "Mg 2.09 -1.01 -3.10 0.00", "Mg 2.09 -3.10 -1.01 0.00", "Mg -2.09 -3.10 -1.01 0.00", "Mg 2.11 1.08 -1.02 0.00", "Mg -2.11 -1.02 1.07 0.00", "Mg 2.11 -1.02 1.08 0.00"]}, "spin_on_all_atoms_by_element": {"HSE06": {"Ga": 0.39, "Mg": 0.09, "Na": 0.0, "O": 0.51}, "DD-PBE0": {"Ga": 0.41, "Mg": 0.08, "Na": 0.0, "O": 0.51}, "r²SCAN": {"Ga": 0.38, "Mg": 0.1, "Na": 0.0, "O": 0.51}, "PBEsol": {"Ga": 0.32, "Mg": 0.16, "Na": 0.0, "O": 0.52}}, "isotopes": {"⁶⁹Ga": {"I": "3/2", "γ/2π_MHz/T": 10.248, "Q_barn": 0.171, "natural_abundance_percent": 60.108, "tests_on_radicals": {"with s-like spin": {"all_electron_a_in_HSE06_MHz": 1783, "VASP's_error_percent": {"HSE06": -1, "r²SCAN": -3, "PBEsol": 0}}, "with pure p spin": {"all_electron_a_in_HSE06_MHz": -310, "VASP's_error_percent": {"HSE06": 22, "r²SCAN": 31, "PBEsol": 5}}, "VASP's_error_in_b_in_HSE06_percent": -2}}, "²³Na": {"I": "3/2", "γ/2π_MHz/T": 11.269, "Q_barn": 0.104, "natural_abundance_percent": 100.0, "tests_on_radicals": {"with s-like spin": {"all_electron_a_in_HSE06_MHz": 877, "VASP's_error_percent": {"HSE06": -3, "r²SCAN": -13, "PBEsol": -3}}}}, "¹⁷O": {"I": "5/2", "γ/2π_MHz/T": -5.774, "Q_barn": -0.0256, "natural_abundance_percent": 0.038, "tests_on_radicals": {"with s-like spin": {"all_electron_a_in_HSE06_MHz": -275, "VASP's_error_percent": {"HSE06": 3, "r²SCAN": 15, "PBEsol": 6}}, "with pure p spin": {"all_electron_a_in_HSE06_MHz": -58.8, "VASP's_error_percent": {"HSE06": 5, "r²SCAN": 69, "PBEsol": 19}}, "VASP's_error_in_b_in_HSE06_percent": 2}}, "²⁵Mg": {"I": "5/2", "γ/2π_MHz/T": -2.608, "Q_barn": 0.199, "natural_abundance_percent": 10.0, "tests_on_radicals": {"with s-like spin": {"all_electron_a_in_HSE06_MHz": -177, "VASP's_error_percent": {"HSE06": 0, "r²SCAN": -6, "PBEsol": 0}}, "VASP's_error_in_b_in_HSE06_percent": 1}}}, "about_the_shells": "No symmetry was imposed on the runs. The approximate point group has those of the crystal's operations that keep the nearby atoms within 0.07 Å (0.2 Å in a flexible network, if its bonds match), and the main spins and their couplings within 15%, in HSE06 or on a mesh if one was run. Spins and tensors are averaged over it, since the supercell and its k-point often have less symmetry than the defect. Where they split like nuclei by more than that, the group found is too low. A shell is the nuclei of one element that lie about as far from the defect's middle and whose principal values match within about 5% of the largest, by symmetry or by chance. Its values are their mean, and its place, neighbours and axis are those of one of them. Only the defect's own atoms, those with the most spin and the most strongly coupled are given, and none that lies nearly as close to the defect's image in the next cell. The values are for one frozen structure, whose spin can be gathered on fewer atoms than ESR finds. A real centre that hops or tunnels between like distortions shows their average, and one on another of the host's sites may differ.", "approximate_point_group": "C2v", "shells": [{"nucleus": "⁶⁹Ga", "count": 1, "role": "the defect's own and the one with the most spin in HSE06", "place_Å": "0.00 1.02 1.02", "neighbours": "6 O at 2.08 to 2.29 Å", "spin_on_each_atom": {"HSE06": 0.392, "DD-PBE0": 0.406, "r²SCAN": 0.384, "PBEsol": 0.316}, "spin_in_its_sphere_in_HSE06": {"s": 0.386, "p": 0.015, "d": -0.003}, "isotropic_a_MHz": {"HSE06": 8075, "DD-PBE0": 8487, "r²SCAN": 7899, "PBEsol": 6438}, "axial_b_MHz": {"HSE06": 5.55, "DD-PBE0": 6.08, "r²SCAN": 5.6, "PBEsol": 3.85}, "principal_values_in_HSE06_MHz": [8086, 8070, 8069], "quadrupole_coupling_eQVzz/h_MHz": {"HSE06": 4.56, "DD-PBE0": 4.78, "r²SCAN": 4.51, "PBEsol": 3.94}, "η_in_HSE06": 0.96}, {"nucleus": "²³Na", "count": 1, "role": "the defect's own", "place_Å": "0.00 -1.02 -1.02", "from_the_nearest_atom_with_the_most_spin_Å": 2.89, "neighbours": "6 O at 2.21 to 2.23 Å", "spin_on_each_atom": {"HSE06": 0.001, "DD-PBE0": 0.001, "r²SCAN": 0.001, "PBEsol": 0.002}, "isotropic_a_MHz": {"HSE06": 2.62, "DD-PBE0": 2.05, "r²SCAN": 2.7, "PBEsol": 4.71}, "axial_b_MHz": {"HSE06": 0.41, "DD-PBE0": 0.41, "r²SCAN": 0.35, "PBEsol": 0.36}, "principal_values_in_HSE06_MHz": [3.43, 2.3, 2.12], "axis_of_b_in_HSE06": "0.00 0.71 0.71", "quadrupole_coupling_eQVzz/h_MHz": {"HSE06": 0.48, "DD-PBE0": 0.48, "r²SCAN": 0.49, "PBEsol": 0.49}}, {"nucleus": "¹⁷O", "count": 2, "place_Å": "2.18 1.08 1.08", "from_the_nearest_atom_with_the_most_spin_Å": 2.19, "neighbours": "5 Mg at 2.05 to 2.12 Å and 1 Ga at 2.19 Å", "spin_on_each_atom": {"HSE06": 0.075, "DD-PBE0": 0.076, "r²SCAN": 0.073, "PBEsol": 0.069}, "spin_in_its_sphere_in_HSE06": {"s": 0.013, "p": 0.05}, "isotropic_a_MHz": {"HSE06": -122, "DD-PBE0": -125, "r²SCAN": -121, "PBEsol": -109}, "core's_part_of_a_in_HSE06_MHz": 6.5, "axial_b_MHz": {"HSE06": -10.6, "DD-PBE0": -11.1, "r²SCAN": -10.3, "PBEsol": -9.08}, "principal_values_in_HSE06_MHz": [-143, -111, -111], "axis_of_b_in_HSE06": "1.00 -0.02 -0.02", "quadrupole_coupling_eQVzz/h_MHz": {"HSE06": -1.06, "DD-PBE0": -0.98, "r²SCAN": -1.16, "PBEsol": -1.39}, "η_in_HSE06": 0.02}, {"nucleus": "¹⁷O", "count": 2, "place_Å": "0.00 3.31 1.09", "from_the_nearest_atom_with_the_most_spin_Å": 2.29, "neighbours": "5 Mg at 2.03 to 2.10 Å and 1 Ga at 2.29 Å", "spin_on_each_atom": {"HSE06": 0.079, "DD-PBE0": 0.081, "r²SCAN": 0.077, "PBEsol": 0.071}, "spin_in_its_sphere_in_HSE06": {"s": 0.013, "p": 0.051}, "isotropic_a_MHz": {"HSE06": -121, "DD-PBE0": -125, "r²SCAN": -121, "PBEsol": -105}, "core's_part_of_a_in_HSE06_MHz": 6.79, "axial_b_MHz": {"HSE06": -10.9, "DD-PBE0": -11.3, "r²SCAN": -10.7, "PBEsol": -9.28}, "principal_values_in_HSE06_MHz": [-143, -110, -110], "axis_of_b_in_HSE06": "0.00 1.00 -0.03", "quadrupole_coupling_eQVzz/h_MHz": {"HSE06": -0.53, "DD-PBE0": -0.42, "r²SCAN": -0.64, "PBEsol": -0.92}, "η_in_HSE06": 0.37}, {"nucleus": "¹⁷O", "count": 2, "place_Å": "0.00 -1.05 1.21", "from_the_nearest_atom_with_the_most_spin_Å": 2.09, "neighbours": "4 Mg at 2.02 to 2.12 Å, 1 Ga at 2.09 Å and 1 Na at 2.23 Å", "spin_on_each_atom": {"HSE06": 0.073, "DD-PBE0": 0.074, "r²SCAN": 0.071, "PBEsol": 0.068}, "spin_in_its_sphere_in_HSE06": {"s": 0.012, "p": 0.05}, "isotropic_a_MHz": {"HSE06": -114, "DD-PBE0": -116, "r²SCAN": -113, "PBEsol": -103}, "core's_part_of_a_in_HSE06_MHz": 6.77, "axial_b_MHz": {"HSE06": -10.9, "DD-PBE0": -11.3, "r²SCAN": -10.5, "PBEsol": -9.41}, "principal_values_in_HSE06_MHz": [-136, -103, -103], "axis_of_b_in_HSE06": "0.00 1.00 -0.08", "quadrupole_coupling_eQVzz/h_MHz": {"HSE06": -2.31, "DD-PBE0": -2.24, "r²SCAN": -2.38, "PBEsol": -2.57}, "η_in_HSE06": 0.87}, {"nucleus": "²⁵Mg", "count": 2, "place_Å": "0.00 1.10 5.33", "from_the_nearest_atom_with_the_most_spin_Å": 4.31, "neighbours": "6 O at 2.03 to 2.12 Å", "spin_on_each_atom": {"HSE06": 0.009, "DD-PBE0": 0.009, "r²SCAN": 0.009, "PBEsol": 0.01}, "spin_in_its_sphere_in_HSE06": {"s": 0.003, "p": 0.002, "d": 0.001}, "isotropic_a_MHz": {"HSE06": -7.29, "DD-PBE0": -6.74, "r²SCAN": -7.43, "PBEsol": -8.94}, "axial_b_MHz": {"HSE06": -0.33, "DD-PBE0": -0.34, "r²SCAN": -0.33, "PBEsol": -0.28}, "principal_values_in_HSE06_MHz": [-7.95, -6.95, -6.95], "axis_of_b_in_HSE06": "0.00 0.02 1.00", "quadrupole_coupling_eQVzz/h_MHz": {"HSE06": -4.22, "DD-PBE0": -4.31, "r²SCAN": -4.22, "PBEsol": -3.49}, "η_in_HSE06": 0.0}, {"nucleus": "²⁵Mg", "count": 2, "place_Å": "4.23 1.09 1.09", "from_the_nearest_atom_with_the_most_spin_Å": 4.24, "neighbours": "6 O at 2.05 to 2.11 Å", "spin_on_each_atom": {"HSE06": 0.009, "DD-PBE0": 0.009, "r²SCAN": 0.009, "PBEsol": 0.01}, "spin_in_its_sphere_in_HSE06": {"s": 0.003, "p": 0.002, "d": 0.001}, "isotropic_a_MHz": {"HSE06": -7.1, "DD-PBE0": -6.52, "r²SCAN": -7.23, "PBEsol": -8.87}, "axial_b_MHz": {"HSE06": -0.32, "DD-PBE0": -0.33, "r²SCAN": -0.33, "PBEsol": -0.27}, "principal_values_in_HSE06_MHz": [-7.73, -6.78, -6.78], "axis_of_b_in_HSE06": "1.00 0.01 0.01", "quadrupole_coupling_eQVzz/h_MHz": {"HSE06": -2.28, "DD-PBE0": -2.36, "r²SCAN": -2.25, "PBEsol": -1.71}, "η_in_HSE06": 0.01}, {"nucleus": "²⁵Mg", "count": 2, "place_Å": "0.00 1.07 -3.12", "from_the_nearest_atom_with_the_most_spin_Å": 4.15, "neighbours": "6 O at 2.07 to 2.14 Å", "spin_on_each_atom": {"HSE06": 0.009, "DD-PBE0": 0.009, "r²SCAN": 0.009, "PBEsol": 0.01}, "spin_in_its_sphere_in_HSE06": {"s": 0.003, "p": 0.002, "d": 0.001}, "isotropic_a_MHz": {"HSE06": -6.76, "DD-PBE0": -6.17, "r²SCAN": -6.93, "PBEsol": -8.59}, "axial_b_MHz": {"HSE06": -0.31, "DD-PBE0": -0.32, "r²SCAN": -0.32, "PBEsol": -0.27}, "principal_values_in_HSE06_MHz": [-7.39, -6.45, -6.45], "axis_of_b_in_HSE06": "0.00 0.09 1.00", "quadrupole_coupling_eQVzz/h_MHz": {"HSE06": -1.63, "DD-PBE0": -1.67, "r²SCAN": -1.55, "PBEsol": -1.35}, "η_in_HSE06": 0.01}], "agreement_between_methods": {"about": "Each is against HSE06. The overlap is 1 − Σ|s − s′|/Σ(|s| + |s′|) over all atoms, and is 1 where their spins are the same. The counts and the mean are over the shells above that have a principal value of 5 MHz or more in HSE06, and the mean is of the changes' sizes, in the principal value whose axis lies nearest to that of HSE06's largest.", "DD-PBE0": {"overlap_of_the_atoms'_spins": 0.98, "shells_with_the_same_sign_of_a": "7 of 7", "same_strongest_shell": true, "mean_change_in_the_largest_principal_value_percent": 5}, "r²SCAN": {"overlap_of_the_atoms'_spins": 0.98, "shells_with_the_same_sign_of_a": "7 of 7", "same_strongest_shell": true, "mean_change_in_the_largest_principal_value_percent": 2}, "PBEsol": {"overlap_of_the_atoms'_spins": 0.89, "shells_with_the_same_sign_of_a": "7 of 7", "same_strongest_shell": true, "mean_change_in_the_largest_principal_value_percent": 17}}, "host_crystal": {"space_group": "Fm-3m", "primitive_cell_Å": ["2.1019 -2.1019 0.0000", "-2.1019 0.0000 -2.1019", "2.1019 2.1019 0.0000"], "supercell_matrix": [[1, 4, 5], [-1, -2, 3], [3, -2, -1]], "nearest_image_Å": 12.6}, "run_times": ["a rough start in PBEsol or PBEsol+U, an HSE06 relaxation, and the couplings in HSE06 and then in the three other methods, in VASP (160 atoms): 5,467 s on 16 vCPUs (AMD EPYC)."]}